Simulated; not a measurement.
{"formula": "Ru3Sn7", "space_group": "Im-3m", "property": "relaxed structure and ground state", "method": {"name": "PBEsol", "program": "VASP 6.6.1", "in_general": "The crystal is relaxed with density functional theory in VASP, a plane-wave PAW code, using PBEsol, a GGA functional, with spin. DFT starts from a learned potential's guess (PET-MAD or PET-OMat) where that lies near the starting structure, and from the starting structure too where the guess goes far. A few collinear magnetic orders are tried wherever a moment survives, and the relaxation keeps the starting symmetry unless such an order lowers it. All this is at 0 K, for perfectly ordered crystals, without zero-point energy, spin–orbit coupling, a Hubbard U or long-range dispersion forces. VASP gives the energies, forces and stresses, and our own optimiser moves the atoms and the cell, with the stress corrected for the finite cutoff."}, "values": {"volume_Å3_per_atom": 20.38, "density_g_per_cm3": 9.24, "formation_energy_eV_per_atom": -0.229, "band_gap_eV": 0.0, "magnetic_order": "none"}, "structure": {"cell": {"a": 9.341}, "sites": [["Ru", "12e", 0.3452, 0, 0], ["Sn", "12d", 0.25, 0, 0.5], ["Sn", "16f", 0.1608, 0.1608, 0.1608]], "relaxed_in": "PBEsol", "starting_structure": "a measured one from the Crystallography Open Database", "before_relaxation": {"space_group": "Im-3m", "cell": {"a": 9.353}, "sites": [["Ru", "12e", 0.3451, 0, 0], ["Sn", "12d", 0.25, 0, 0.5], ["Sn", "16f", 0.1611, 0.1611, 0.1611]]}}, "measured": ["Measured at an unlisted temperature: a = 9.353 Å (Eriksson and Lanner, Acta Crystallographica E, 2001; COD 2200583). The relaxed volume is 0.4% smaller. In the measured cell, the relaxed fractional coordinates put every atom within 0.01 Å of its measured place."], "notes_on_the_results": {"notes": ["Relaxed Ru₃Sn₇: space group Im-3m, 20 atoms in the primitive cell, 20.38 Å³ per atom, 9.24 g/cm³", "Neighbours: Ru has 8 Sn (4 at 2.74 and 4 at 2.75 Å) and 1 Ru at 2.89 Å. Sn1 has 4 Ru at 2.75 Å and 4 Sn at 3.30 Å. Sn2 has 3 Ru at 2.74 Å and 4 Sn (1 at 2.89 and 3 at 3.00 Å).", "Formation energy: −0.229 eV per atom, from hcp Ru (space group P6_3/mmc) and white Sn (space group I4_1/amd; PBEsol puts this form 30 meV per atom lower than grey Sn).", "Magnetism: no moments. No lower state came from starting with parallel spins.", "Band gap (PBEsol): none, so it is a metal. The density of states at the Fermi level, averaged over about 0.1 eV, is 0.41 per eV per atom."]}, "run_times": {"this_calculation": ["VASP, PBEsol single point, 5 runs (20 atoms): from 59 s (3×3×3 k-mesh, spin-polarised, light settings) to 2.0 min (5×5×5 k-mesh) on 32 vCPUs, summing to 7.7 min.", "The learned potential PET-OMat, finite-difference Hessian to precondition DFT's relaxation (20 atoms): 7 s on 4 vCPUs (Intel Xeon).", "VASP, PBEsol relaxation (20 atoms, 3×3×3 k-mesh, 3 steps): 2.3 min on 32 vCPUs (AMD EPYC).", "VASP, PBEsol single point with band energies (20 atoms, 5×5×5 k-mesh, bands at 32 k-points): 5.0 min on 32 vCPUs (AMD EPYC).", "Together these used 8.0 vCPU-hours."]}}